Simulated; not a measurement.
{"series": "Al(CH3)3* + TiF4* → Al(CH3)3F* + TiF3*, on the clean faces of conductors", "what_changes": "the face", "about": "These values are gathered from the members' own records, and the series may have further members that aren't given here. A pair of members is compared in the methods that have both. The methods disagree on it if two put it in opposite orders, each by more than any stated margin, and it's otherwise too close to tell if one is within that margin. Signs are counted likewise. A percentage is null where the mean size is within the margin. Agreement between methods doesn't show that they're right.", "quantities": [{"quantity": "the reaction's energy, in eV", "methods_and_checks": ["Plane-wave PAW DFT. rev-vdW-DF2 made the structures and vibrations, from starts that learned potentials proposed, and r²SCAN+rVV10, optB88-vdW and RPBE are single points on those structures. optB88-vdW is close kin to rev-vdW-DF2, so their agreement shows little, and RPBE has no dispersion, so it binds large fragments too weakly. A star marks what is adsorbed. Each fragment is alone in its cell on a clean face, where a film that grows is crowded and rough. Energies are electronic, with no zero-point energy unless they say so. Against 9 binding energies of H, O and small molecules on Ru, Rh and Ir, derived from measurements, the mean absolute error was 0.33 eV (29% of the mean size) in rev-vdW-DF2, 0.49 (43%) in r²SCAN+rVV10, 0.33 (29%) in optB88-vdW and 0.29 (25%) in RPBE. In rev-vdW-DF2, all of them were too strong. RPBE's error is mostly that of NH₃ and two alkanes, which it binds too weakly or not at all. In rev-vdW-DF2, 7 differences between them of over 0.2 eV (0.61 on average) were 25% off, and 100% had the right sign. So rev-vdW-DF2 missed our pass mark (0.2 eV and 25%, with differences under 50% off and 85% right in sign). Trends between faces are barely tested. No measured case had a halogen, a precursor or a large ligand, or was on Mo or a compound. In all 26 whole reactions that were checked against tabulated enthalpies (of metal halides, carbonyls and RuO₄), all four methods put the way from the gaseous precursor to the film too far uphill, by a mean 1.6 to 1.9 eV a molecule (47% to 57% of the mean size). Their spread doesn't show this error, and how it's shared among the steps is unknown."], "members": [{"member": "Al₃Ti(110)", "note": "TiF3* has a moment in r²SCAN+rVV10 that differs from rev-vdW-DF2's by over 2 μB, so that energy may include the slab's own magnetism.", "rev-vdW-DF2": 0.77, "r²SCAN+rVV10": 0.82, "optB88-vdW": 0.61, "RPBE": 0.38}, {"member": "γ-TiAl(110)", "note": "TiF3* has a moment, but r²SCAN+rVV10 would make the whole slab a magnet. So that method ran without spin, and its energy includes rev-vdW-DF2's change with spin, of -0.01 eV. TiF3* has a moment in RPBE that differs from rev-vdW-DF2's by over 2 μB, so that energy may include the slab's own magnetism.", "rev-vdW-DF2": 0.76, "r²SCAN+rVV10": 0.98, "optB88-vdW": 0.61, "RPBE": 0.39}]}, {"quantity": "the barrier, as the rise from the reactants to the highest of them, the top and the products, in eV"}]}